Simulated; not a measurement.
{"formula": "CrPd3H", "space_group": "Pm-3m", "property": "orbital make-up of the electronic states", "method": {"name": "r²SCAN, with Löwdin's projections of the states", "program": "our DFT code", "known_error": "In our tests on 61 crystals, our DFT code and VASP agreed within 0.05 eV on a centre and 1 point on a share nine times in ten, but another choice of orbitals often changes a share by 10 to 60% of itself, and typically moves a centre by 0.1 eV, or by 0.3 for an early metal's d and 0.7 for a metal's p."}, "notes": ["Our DFT code projects the states on free atoms' orbitals, made orthogonal by Löwdin's method, and our own script averages over energy, so counts and shares are approximate.", "A shell's centre is the mean energy of the middle 80% of its filled states, over all its element's atoms, and its marks are the means around their 10% and 90% points. Its count includes its share of the bonds, so a formally empty shell has one too.", "Energies are from the Fermi level, and states are counted down to −12 eV, or −17 for Cr 3d. A shell may have gaps between its marks, so its centre is a mean and needn't be a level. Weight in a distant band can pull a mark far out, and the centre too.", "Densities of states are of both spins, and are converged to about 5%, except beside narrow peaks and in dips. Those at the Fermi level are averaged over about 0.1 eV, so beside a steep edge they take in its tail.", "The rest of the states lies in shells that aren't named, such as most elements' outer s, or in no orbital, as between the atoms. Most metals' empty p shells aren't projected on, so their neighbours' counts and shares take in part of that weight.", "The remaining notes are on the crystal's structure and ground state.", "r²SCAN can give a metal moments that are too large, or that the real one lacks, and can choose the wrong order."], "values": {"filled_shells": {"Cr 3d": {"electrons_per_atom": 4.8, "centre_eV": -1.64, "lower_mark_eV": -4.1, "upper_mark_eV": -0.3}, "Pd 4d": {"electrons_per_atom": 9.4, "centre_eV": -2.91, "lower_mark_eV": -4.8, "upper_mark_eV": -0.9}, "H 1s": {"electrons_per_atom": 1.0, "centre_eV": -7.86, "lower_mark_eV": -9.1, "upper_mark_eV": -4.2}}, "states_at_the_fermi_level_per_eV_per_atom": 0.58, "mean_states_per_eV_per_atom_in_ranges_from_the_fermi_level": {"−1.5 to 0 eV": 1.04, "−0.3 to 0 eV": 0.83, "0 to 0.3 eV": 0.39, "0 to 1.5 eV": 0.28}, "shares_at_the_fermi_level_percent": {"Cr 3d": 49, "Pd 4d": 40, "H 1s": 1, "the rest": 10}, "states_at_the_fermi_level_per_eV_per_atom_of_its_element": {"Cr 3d": 1.41, "Pd 4d": 0.39, "H 1s": 0.031}}, "structure": {"cell": {"a": 3.959}, "sites": [["Cr", "1a", 0, 0, 0], ["Pd", "3c", 0, 0.5, 0.5], ["H", "1b", 0.5, 0.5, 0.5]], "relaxed_in": "r²SCAN", "starting_structure": "a calculated one from the Alexandria database"}, "ground_state": {"method": "r²SCAN", "program": "our DFT code", "energy_above_hull_meV_per_atom": 0, "magnetic_order": "antiferromagnetic"}, "notes_on_the_results": {"notes": ["Within 1.5 eV of the Fermi level the density of states, per eV and atom and averaged over about 0.1 eV, is highest (1.42) at −0.50 eV. It stays above half of that from −1.03 to −0.08 eV. Within 1.5 eV of the Fermi level it is lowest (0.11) at the upper end of that range."]}, "run_times": {"this_property": ["Our DFT code, r²SCAN single point with density of states (10 atoms, 8×8×8 k-mesh, 14×14×14 k-mesh for the density of states, spin-polarised): 18 s on 16 vCPUs (Intel Xeon)."]}}